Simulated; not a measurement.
{"step": "SiCl2CH2CHCH2* → SiClCH2CHCH2* + Cl*", "face": "MnP-type RhSi(011)", "about": "Part of a network of reactions for the thermal atomic layer deposition of RhSi on itself. The slab was cut from the crystal at rev-vdW-DF2's lattice (a = 5.570, b = 3.107, c = 6.393 Å), and is 7.0 Å thick, with its lowest 50% of atoms held and Si outermost. In rev-vdW-DF2 it had the lowest surface energy of 38 endings of 9 low-index faces that aren't polar, each in its smallest cell, at chemical potentials midway between those of the film's equilibria with its two neighbouring solids. In rev-vdW-DF2's tests of this slab with Cl, CO and an adatom, a finer k-mesh than the energies' moved an energy of adsorption by up to 0.02 eV (1.2%), and more held layers by 0.05 eV (3.8%), where the percentages are of those energies' mean size. The film is taken to be this form of the crystal, though it may grow in another, or be amorphous.", "method": "Plane-wave PAW DFT in our DFT code. rev-vdW-DF2 made the structures and vibrations, from starts that learned potentials proposed, and r²SCAN+rVV10, optB88-vdW and RPBE are single points on those structures. optB88-vdW is close kin to rev-vdW-DF2, so their agreement shows little, and RPBE has no dispersion, so it binds large fragments too weakly. A star marks what is adsorbed. Each fragment is alone in its cell on a clean face, where a film that grows is crowded and rough. Energies are electronic, with no zero-point energy unless they say so. The slab is Rh48Si48, with its lowest 48 atoms held, in a cell of 1.58 nm² by 25 Å, with a dipole correction. Its k-mesh is 2×2 shifted for structures and 2×2 shifted for energies, which are extrapolated from a Gaussian smearing of 0.2 eV. Each energy had a search for lower electronic states. rev-vdW-DF2's also tested for a magnet, and the other methods have spin only where it found one. Wavenumbers are with the slab held still, so by the reduced mass the stretch of a bond to one of its atoms is too low, by up to about half where that atom is much the lighter. Reactants and products are each at their lowest found, and apart, from runs that aren't among those timed here. Atoms count as bonded within 1.22 times the sum of their covalent radii plus 0.1 Å, and hollows of different stacking aren't told apart.", "search": "The learned potential PET-MAD began 18 scans and 40 guesses with the bonds half made, and refined the lowest, which it also tried at 24 other places. Another learned potential climbed from 32 copies of the lowest tops. DFT tried 4 of the lowest paths, and a lower one may exist. Moves between sites and conformers are taken to be faster than the step. One calculator jumped between all these structures, which is the likely cause of any warning on its trajectory's energy.", "known_errors": ["Against 15 barriers of small molecules on Ru, Rh, Ir and NiAl, derived from measurements (three are those of functionals that match molecular beams, one of them RPBE), the mean absolute error was 0.41 eV (46% of the mean size) in rev-vdW-DF2, 0.50 (55%) in r²SCAN+rVV10, 0.35 (39%) in optB88-vdW and 0.16 (18%) in RPBE. On average rev-vdW-DF2 put the 7 from the gas 0.56 eV (77%) too low, the 5 splittings on the surface 0.29 eV (31%) too low and the 3 recombinations 0.28 eV (22%) too high. In rev-vdW-DF2, 29 differences between them of over 0.2 eV (0.87 on average) were 58% off, and 86% had the right sign. So rev-vdW-DF2 missed our pass mark (0.2 eV and 25%, with differences under 50% off and 85% right in sign). RPBE met it. Trends between faces are barely tested. No measured case had a halogen, a precursor or a large ligand, or was on Mo or a silicide.", "A random 162 steps were searched again on PET-MAD alone, about three times as hard and from another seed. In rev-vdW-DF2 its top was over 0.1 eV lower (about 14% of a typical barrier) in 24, and that much higher in 11. Only 10 of the lower ones were converged saddles that lead to the products, and those were at most 0.5 eV lower.", "As a test of the program alone, VASP made r²SCAN+rVV10 single points on the same structures for 1099 steps of smaller fragments without spin. Its barriers differed from our DFT code's by a mean 0.004 eV (0.6% of their mean size), and by at most 0.03."], "outcome": "On the lowest proposed path DFT found no saddle, and its start relaxed straight to the products. The top is no stationary point: DFT relaxed it with its reacting coordinates held where PET-MAD's path was highest, and with springs on any other bond within the adsorbate that was about to part.", "top_above_the_reactants_eV": {"rev-vdW-DF2": 0.04, "r²SCAN+rVV10": 0.07, "optB88-vdW": 0.04, "RPBE": 0.06, "range": "0.03 eV, of values near zero (0.03 eV without RPBE)"}, "reaction_energy_eV": {"rev-vdW-DF2": -0.41, "r²SCAN+rVV10": -0.42, "optB88-vdW": -0.43, "RPBE": -0.48, "range": "0.07 eV, 16% of their mean size (0.02 eV without RPBE)", "signs": "agree"}, "rates": {"about": "By transition-state theory, at kT/h over the highest in free energy of the top and the two sides, with no tunnelling, diffusion or count of equivalent paths. Where two fragments meet, a constant is per site, and is to be multiplied by both coverages. The adsorbate's atoms vibrate harmonically on a rigid slab, with imaginary modes and those under 50 cm⁻¹ raised to that, which understates the entropy of what is loosely bound.", "°C": [200, 300, 400], "forward": {"rev-vdW-DF2_zero_point_change_to_the_top_eV": -0.02, "rev-vdW-DF2_prefactor_over_the_top_at_300_°C_per_s": "6.9e+12", "log10_rate_constant_per_s": {"rev-vdW-DF2": [12.6, 12.7, 12.7], "r²SCAN+rVV10": [12.3, 12.4, 12.5], "optB88-vdW": [12.6, 12.7, 12.7], "RPBE": [12.4, 12.5, 12.6], "range": [0.3, 0.3, 0.2], "range_without_RPBE": [0.3, 0.3, 0.2]}}, "backward": {"rev-vdW-DF2_zero_point_change_to_the_top_eV": 0.0, "rev-vdW-DF2_prefactor_over_the_top_at_300_°C_per_s": "3.2e+12", "log10_rate_constant_per_s": {"rev-vdW-DF2": [7.7, 8.6, 9.2], "r²SCAN+rVV10": [7.3, 8.2, 8.9], "optB88-vdW": [7.6, 8.4, 9.1], "RPBE": [6.7, 7.8, 8.5], "range": [1.0, 0.8, 0.7], "range_without_RPBE": [0.4, 0.4, 0.3]}}}, "in_rev-vdW-DF2": {"apart": {"SiCl2CH2CHCH2*": "C to 1 Rh; C to 1 Si; Si to 1 Rh and 1 Si; Cl to 1 Si", "SiClCH2CHCH2*": "C to 1 Rh; C to 1 Si; Si to 2 Rh", "Cl*": "Cl to 1 Si"}, "along_the_path": {"top": {"eV_against_the_top_on_the_structures_mesh": 0.0, "parting_Si9–Cl10_Å": 2.47, "bonded": "C to 1 Rh; C to 1 Si; Si to 1 Rh; Cl to 1 Si"}, "after": {"eV_against_the_top_on_the_structures_mesh": -0.58, "parting_Si9–Cl10_Å": 3.81, "bonded": "C to 1 Rh; C to 1 Si; Si to 2 Rh; Cl to 1 Si"}}, "at_the_top": {"bonds_to_the_slab_Å": {"C1–Rh(s)": [2.19], "C4–Si(s)": [1.94], "Si9–Rh(s)": [2.28], "Cl10–Si(s)": [2.27]}, "own_bonds_Å": {"C1–C4": 1.51, "C4–C6": 1.53, "C6–Si9": 1.89, "Si9–Cl10": 2.47, "Si9–Cl11": 2.1}, "bader_charge_e": -0.73, "bader_charges_e": {"C1": -0.13, "C4": -0.57, "C6": -0.66, "Si9": 1.95, "Cl10": -0.69, "Cl11": -0.74}, "work_function_eV": {"clean": 4.84, "with_it": 4.62}, "d_band_centre_of_the_bonded_atoms_when_clean_eV": -2.06, "largest_move_of_a_slab_atom_Å": 0.22, "wavenumbers_cm-1": "44 48 79 88 127 134 163 181 248 277 321 360 465 505 541 630 687 692 869 913 1003 1033 1040 1134 1158 1243 1370 1395 2930 2947 2964 2992 3034", "structure_Å": "C1 0.00 0.00 1.50; H2 -0.74 0.81 1.54; H3 -0.39 -0.90 1.99; C4 1.36 0.47 1.97; H5 1.87 -0.31 2.57; C6 1.36 1.83 2.68; H7 0.34 2.14 2.95; H8 1.95 1.82 3.61; Si9 2.06 3.17 1.54; Cl10 4.38 2.93 2.35; Cl11 1.80 5.00 2.52; Rh(s) 0.07 -0.74 -0.55; Si(s) 2.17 0.40 0.21; Rh(s) 2.40 2.72 -0.68; Si(s) 4.71 3.05 0.11"}}, "run_times": ["a search for a fragment's poses with the learned potential PET-MAD (107 atoms): 649 s on 16 vCPUs (AMD EPYC).", "a search for a step's saddles with the learned potential PET-MAD (107 atoms): 1,070 s on 16 vCPUs (AMD EPYC).", "rev-vdW-DF2 search for a saddle and its ends in our DFT code, with the learned potential PET-MAD choosing the steps (107 atoms): 2,637 s on 16 vCPUs (Intel Xeon).", "rev-vdW-DF2 relaxation of a slab in our DFT code (96 atoms): 34 s on 16 vCPUs (AMD EPYC).", "rev-vdW-DF2 single point on a slab in our DFT code, with a search for lower electronic states, 3 runs (96 to 107 atoms): 30 to 1,370 s each on 16 vCPUs (AMD EPYC, Intel Xeon).", "r²SCAN+rVV10 single point on a slab in our DFT code, with a search for lower electronic states, 2 runs (96 to 107 atoms): 138 to 240 s each on 16 vCPUs (AMD EPYC, Intel Xeon).", "optB88-vdW single point on a slab in our DFT code, with a search for lower electronic states, 2 runs (96 to 107 atoms): 26 to 77 s each on 16 vCPUs (AMD EPYC).", "RPBE single point on a slab in our DFT code, with a search for lower electronic states, 2 runs (96 to 107 atoms): 19 to 104 s each on 16 vCPUs (AMD EPYC, Intel Xeon).", "searches for saddles and their ends with a learned potential, and not DFT (107 atoms): 24 s on one shared H100.", "rev-vdW-DF2 force constants of an adsorbate by finite differences in our DFT code, 2 runs (107 atoms): 656 to 955 s each on 16 vCPUs (AMD EPYC)."]}